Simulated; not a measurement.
{"formula": "RbNiCrF6", "space_group": "P312", "property": "band gap", "method": {"name": "HSE06, without phonons or spin–orbit coupling", "program": "dft", "known_error": "In our tests on 44 magnetic insulators of 3d metals, HSE06 missed the measured gap, mostly an edge of absorption, by 0.7 eV on average, and was usually too wide."}, "notes": ["HSE06's band edges were sought on its k-mesh, at points where the ground state's bands lie at or near their edges, and where its own levels pointed to a narrower gap. So a place that symmetry doesn't fix is usually taken from those bands, and is only rough.", "Excitations within a partly filled d shell can absorb light far below this gap.", "Coordinates of k are in the reciprocal axes of the conventional cell.", "The remaining notes are on the crystal's structure and ground state.", "r²SCAN+U can choose the wrong magnetic order, or give one to a crystal that really has none."], "caution": "The crystal's structure or ground state is in some doubt; see the notes after the results.", "values": {"band_gap_eV": 5.75, "gap_type": "direct", "valence_top_at": "near k = (0.33, 0.33, 0.34)", "conduction_bottom_at": "near k = (0.33, 0.33, 0.34)", "least_direct_gap_eV": 5.75, "sizes_of_the_largest_moments_within_atomic_spheres_μB": {"Cr": 2.44, "Ni": 1.76}}, "structure": {"cell": {"a": 5.225, "c": 6.148}, "sites": [["Rb", "1a", 0, 0, 0], ["Ni", "1d", "1/3", "2/3", 0.5], ["Cr", "1f", "2/3", "1/3", 0.5], ["F", "6l", 0.3782, 0.0137, 0.3258]], "relaxed_in": "r²SCAN+U (U = 2.4 eV on Ni and 1 eV on Cr)", "starting_structure": "a calculated one from the Alexandria database"}, "ground_state": {"method": "r²SCAN+U", "program": "dft", "energy_above_hull_meV_per_atom": 17, "band_gap_eV": 4.1, "magnetic_order": "ferrimagnetic", "kind_of_order_is_decided_in_this_method": false}, "notes_on_the_results": {"notes": ["Both edges belong to the majority spin.", "The remaining notes are on the crystal's structure and ground state.", "The crystal lies 17 meV per atom above another structure of this formula, one from the Materials Project in space group Imma.", "The magnetic order is undecided, since the lowest states are too close to rank with confidence."]}, "run_times": {"this_property": ["HSE06 single point with band energies (9 atoms, 48 k-points, bands at 4 k-points, spin-polarised): 42 s on 16 vCPUs (Intel Xeon)."]}}